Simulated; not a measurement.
{"formula": "HfZrRh", "space_group": "I4mm", "property": "orbital make-up of the electronic states", "method": {"name": "r²SCAN, with Löwdin's projections of the states", "program": "our DFT code", "known_error": "In our tests on 61 crystals, our DFT code and VASP agreed within 0.05 eV on a centre and 1 point on a share nine times in ten, but another choice of orbitals often changes a share by 10 to 60% of itself, and typically moves a centre by 0.1 eV, or by 0.3 for an early metal's d and 0.7 for a metal's p."}, "notes": ["Our DFT code projects the states on free atoms' orbitals, made orthogonal by Löwdin's method, and our own script averages over energy, so counts and shares are approximate.", "A shell's centre is the mean energy of the middle 80% of its filled states, over all its element's atoms, and its marks are the means around their 10% and 90% points. Its count includes its share of the bonds, so a formally empty shell has one too.", "Energies are from the Fermi level, and states are counted down to −12 eV, or −17 for Hf 5d and Zr 4d. A shell may have gaps between its marks, so its centre is a mean and needn't be a level. Weight in a distant band can pull a mark far out, and the centre too.", "Densities of states are of both spins, and are converged to about 5%, except beside narrow peaks and in dips. Those at the Fermi level are averaged over about 0.1 eV, so beside a steep edge they take in its tail.", "The rest of the states lies in shells that aren't named, such as most elements' outer s, or in no orbital, as between the atoms. Most metals' empty p shells aren't projected on, so their neighbours' counts and shares take in part of that weight.", "These states are calculated without spin–orbit coupling, which would split Hf 5d."], "caution": "The crystal's structure or ground state is in some doubt; see the notes after the results.", "structure": {"cell": {"a": 3.271, "c": 10.612}, "sites": [["Hf", "2a", 0, 0, 0], ["Zr", "2a", 0, 0, 0.3096], ["Rh", "2a", 0, 0, 0.6499]], "relaxed_in": "r²SCAN", "starting_structure": "a calculated one from the Alexandria database"}, "values": {"filled_shells": {"Hf 5d": {"electrons_per_atom": 2.9, "centre_eV": -2.01, "lower_mark_eV": -4.1, "upper_mark_eV": -0.4}, "Zr 4d": {"electrons_per_atom": 3.0, "centre_eV": -1.83, "lower_mark_eV": -4.0, "upper_mark_eV": -0.4}, "Rh 4d": {"electrons_per_atom": 8.3, "centre_eV": -3.1, "lower_mark_eV": -4.2, "upper_mark_eV": -1.5}}, "states_at_the_fermi_level_per_eV_per_atom": 0.69, "mean_states_per_eV_per_atom_in_ranges_from_the_fermi_level": {"−1.5 to 0 eV": 0.94, "−0.3 to 0 eV": 0.69, "0 to 0.3 eV": 0.7, "0 to 1.5 eV": 0.77}, "shares_at_the_fermi_level_percent": {"Zr 4d": 29, "Rh 4d": 28, "Hf 5d": 27, "the rest": 16}, "states_at_the_fermi_level_per_eV_per_atom_of_its_element": {"Hf 5d": 0.56, "Zr 4d": 0.6, "Rh 4d": 0.57}}, "ground_state": {"method": "r²SCAN", "program": "our DFT code", "energy_above_hull_meV_per_atom": 14, "magnetic_order": "none"}, "notes_on_the_results": {"notes": ["Within 1.5 eV of the Fermi level the density of states, per eV and atom and averaged over about 0.1 eV, is highest (2.01) at −0.70 eV. It stays above half of that from −0.88 to −0.43 eV. Within 1.5 eV of the Fermi level it is lowest (0.50) at +0.60 eV.", "The remaining notes are on the crystal's structure and ground state.", "Another structure of this formula, one built by analogy with a form of HfZrIr, in space group Pnma, lies 9 meV per atom below the crystal."]}, "run_times": {"this_property": ["Our DFT code, r²SCAN single point with density of states (3 atoms, 11×11×11 k-mesh, 21×21×21 k-mesh for the density of states): 54 s on 4 vCPUs (AMD EPYC)."]}}